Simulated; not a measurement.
{"formula": "Ba5Ru2O10", "space_group": "C222_1", "property": "band gap", "method": {"name": "HSE06, without phonons or spin–orbit coupling", "program": "dft", "known_error": "In our one test on a magnet of a 4d or 5d metal HSE06's gap was about 2 eV wider than the measured one, and in 44 magnetic insulators of 3d metals it missed by 0.7 eV on average."}, "notes": ["Whether the gap is direct is judged in the zone of the magnetic cell, which is twice as large as the crystal's primitive cell and folds its bands.", "Excitations within a partly filled d shell can absorb light far below this gap.", "The remaining notes are on the crystal's structure and ground state.", "r²SCAN can choose the wrong magnetic order, or give one to a crystal that really has none."], "caution": "The crystal's structure or ground state is in some doubt; see the notes after the results.", "values": {"band_gap_eV": 2.58, "gap_type": "indirect", "least_direct_gap_eV": 2.62}, "structure": {"cell": {"a": 5.976, "b": 10.368, "c": 17.887}, "sites": [["Ba", "4b", 0, 0.1651, 0.25], ["Ba", "8c", 0.0038, 0.4985, 0.1346], ["Ba", "8c", 0.0288, 0.1625, 0.4851], ["Ru", "8c", 0.0028, 0.168, 0.8262], ["O", "4a", 0.6194, 0, 0], ["O", "4b", 0, 0.6843, 0.25], ["O", "8c", 0.0171, 0.0131, 0.8817], ["O", "8c", 0.2216, 0.095, 0.748], ["O", "8c", 0.2242, 0.2465, 0.6156], ["O", "8c", 0.2386, 0.2429, 0.8817]], "relaxed_in": "r²SCAN", "starting_structure": "a guess, made by putting other elements into another crystal's structure, and relaxing or resizing it with learned potentials"}, "ground_state": {"method": "r²SCAN", "program": "dft", "energy_above_hull_meV_per_atom": 0, "band_gap_eV": 1.39, "magnetic_order": "antiferromagnetic"}, "notes_on_the_results": {"notes": ["The remaining notes are on the crystal's structure and ground state.", "The crystal's relaxation began in space group Cmc2_1 with 34 atoms in the primitive cell, and didn't keep that symmetry.", "The ground state leaves out spin–orbit coupling, which is strong on Ru, and can change or remove the moments, and with them the order and any gap."]}, "run_times": {"this_property": ["HSE06 single point with band energies (68 atoms, 6 k-points, bands at 3 k-points, spin-polarised): 4.8 min on 32 vCPUs (AMD EPYC)."]}}